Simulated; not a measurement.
{"formula": "LiBaPuTe3", "space_group": "Cmcm", "property": "effective masses", "method": {"name": "r²SCAN+rVV10 without spin–orbit coupling or phonons, as the bare bands' conductivity masses, averaged over each edge's carriers at 300 K", "program": "The DFT code and BoltzTraP2 26.3.1", "known_error": "We have no test on magnets or on bands as narrow as its electrons', whose masses depend strongly on the functional, and whose real carriers often hop as small polarons."}, "notes": ["A carrier's mass is the harmonic mean over directions.", "The distance to the next band is the least at one k-point, among the states within 0.1 eV of the edge.", "The masses are averaged over magnetic domains.", "The moments are held in their order, which a real crystal may have lost at 300 K. Another order, even of nearly the same energy, can halve or double a heavy mass.", "In reality an actinide's 5f bands are much changed by spin–orbit coupling and by correlation, which are left out, so the figures for any edge that is made of them are only a rough guide.", "The remaining notes are on the crystal's structure and ground state.", "A partly filled 5f shell has several states in r²SCAN, and a calculation can end in one that is up to 0.1 eV per atom above the lowest, with another gap and another ranking of the magnetic orders.", "With moments on an open 5f shell, the gap in r²SCAN+rVV10 was typically one to two thirds of HSE06's in our tests, both without spin–orbit coupling, which may narrow them.", "With spin–orbit coupling a gap in r²SCAN+rVV10 is usually too narrow, so it needn't be nearer the real one than the gap without.", "r²SCAN+rVV10 can choose the wrong magnetic order, or give one to a crystal that really has none."], "caution": "Some of these results are doubtful; see the notes after them.", "structure": {"cell": {"a": 4.623, "b": 14.78, "c": 11.613}, "sites": [["Li", "4c", 0, 0.4739, 0.25], ["Ba", "4c", 0, 0.7506, 0.25], ["Pu", "4a", 0, 0, 0], ["Te", "4c", 0, 0.0752, 0.25], ["Te", "8f", 0, 0.3622, 0.0604]], "relaxed_in": "r²SCAN+rVV10", "starting_structure": "a calculated one from the Open Quantum Materials Database"}, "values": {"electron_mass_mₑ": 21, "electron_masses_by_direction_mₑ": {"along c": 16, "along a": 20, "along b": 37}, "electron_density_of_states_mass_mₑ": 18, "effective_density_of_conduction_states_at_300_K_per_cm3": 1.9e+21, "distance_to_the_next_conduction_band_of_its_spin_eV": 0.0, "hole_mass_mₑ": 0.85, "hole_masses_by_direction_mₑ": {"along a": 0.42, "along b": 1.3, "along c": 2.8}, "hole_density_of_states_mass_mₑ": 0.91, "effective_density_of_valence_states_at_300_K_per_cm3": 2.2e+19, "distance_to_the_next_valence_band_of_its_spin_eV": 0.05}, "ground_state": {"method": "r²SCAN+rVV10", "program": "dft", "energy_above_hull_meV_per_atom": 0, "magnetic_order": "antiferromagnetic"}, "notes_on_the_results": {"notes": ["The gap of these bands, 0.82 eV, is well under HSE06's, 1.65, so their edges may be other states than the real ones, or have other shapes.", "The magnetic cell is twice as large as the crystal's primitive cell. That folds the bands, so the next band can be the same one, brought from another wavevector.", "The remaining notes are on the crystal's structure and ground state.", "The ground state's moments on plutonium are the spins alone, without the orbital moments that spin–orbit coupling brings. The real moments on plutonium, and their order, may be quite different, or they may vanish.", "In rougher runs, whose k-points may differ, another magnetic order lies only 3.8 meV per Pu above the one that is given, and has a gap in r²SCAN+rVV10 that is about 0.3 eV narrower.", "The ground state's band edges weren't searched for again with spin–orbit coupling, so its gap with that may be too wide."]}, "run_times": {"this_property": ["r²SCAN+rVV10 single point with band energies, 6 runs (24 atoms, 48 k-points, spin-polarised): from 2.9 min (bands at 26 k-points) to 17 min (bands at 155 k-points) on 16 vCPUs (Intel Xeon), summing to 61 min.", "BoltzTraP2, band interpolation and Boltzmann transport (24 atoms, 26 bands, 586 irreducible k-points): 14 s on 4 vCPUs (Intel Xeon).", "Together these used 16 vCPU-hours."]}}